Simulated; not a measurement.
{"material": "amorphous La₀.₆Ba₀.₄O₁.₃ on 4H-SiC", "family": "amorphous insulators on GaN and silicon carbide", "design": {"channel": "4H-SiC", "host": "La", "guest": "Ba", "share": 0.4, "nitrogen": 0}, "what": "one cell of amorphous La₀.₆Ba₀.₄O₁.₃", "formula": "Ba16La24O52", "method": "Quenched from the melt with the learned potential PET-MAD, which also gave the vibrations, and relaxed with its cell in r²SCAN (our DFT code). The gap with vibrations is from one snapshot, so its difference from the gap at rest is noisy. A gap is at Γ. It passes over one filled level for every 20 anions, and up to as many empty ones that are spread over fewer than ten atoms. The optical permittivity is from r²SCAN in VASP.", "check_against_measurements": {"summary": "Barriers for holes were compared with 18 photoemission values from three groups, mostly of simple oxides on GaN. A change of insulator within one group's values was 0.63 eV off, against 1.03 eV for predicting no change, but among the metal oxides alone it was hardly better than predicting no change. Barriers for electrons failed the same check (1.6 eV off, no better than no change), and oxynitrides, the interface's own dipole and the other properties are unchecked.", "properties": {"barrier for holes": {"bar": "missed, with an error in a change of 0.63 eV, where 0.5 was allowed and predicting no change gives 1.03", "least_change_taken_as_resolved": "0.65 eV"}}, "failed": {"barrier for electrons": "an error in a change of 1.63 eV, against a bar of 0.50 and 1.60 for predicting no change"}}, "caveats": ["The hybrid's gaps of these glasses can miss those of real films by about 2 eV either way. Silica's is 9.9 eV against a measured 8.9 (Afanas'ev and Stesmans, 2000), and MgO's barriers on GaN are 2.3 eV for holes and 0.1 for electrons, against a measured 1.2 and 2.8 (Supardan and colleagues, 2019)."], "caution": "Some of these results are doubtful; see the notes after them.", "quench_ps": 14.1, "partly_crystallised": false, "density_g_cm3": 5.441, "optical_permittivity_zz": 3.771, "gap_ev": {"r2scan": 2.949, "hse06": 3.869, "dielectric_dependent_pbe0": 4.721, "dielectric_dependent_pbe0_with_vibrations": 4.581}, "cations": {"Ba": {"anions_around": 5.188, "median_bond_angstrom": 2.653}, "La": {"anions_around": 5.542, "median_bond_angstrom": 2.422}}, "largest_force_left_ev_angstrom": 0.049, "structure_from_learned_potential": {"lattice_angstrom": [[12.484, 0.0, 0.0], [0.0, 12.484, 0.0], [0.0, 0.0, 12.484]], "sites_fractional": [["O", 0.3724, 0.2539, 0.6179], ["La", 0.7214, 0.3783, 0.8075], ["La", 0.0131, 0.7565, 0.0174], ["Ba", 0.9025, 0.4616, 0.601], ["O", 0.4763, 0.0331, 0.2573], ["Ba", 0.3834, 0.1609, 0.8054], ["La", 0.4508, 0.6819, 0.0631], ["La", 0.0767, 0.7322, 0.5264], ["O", 0.5401, 0.3372, 0.8226], ["La", 0.4968, 0.8805, 0.7897], ["O", 0.0319, 0.6344, 0.1584], ["O", 0.1215, 0.8703, 0.1268], ["O", 0.9667, 0.6004, 0.4581], ["Ba", 0.6368, 0.6083, 0.507], ["La", 0.7179, 0.0796, 0.7266], ["O", 0.3374, 0.7948, 0.1693], ["O", 0.7938, 0.421, 0.9927], ["O", 0.5334, 0.739, 0.6644], ["O", 0.212, 0.6271, 0.6216], ["La", 0.3694, 0.7588, 0.5406], ["Ba", 0.6741, 0.0958, 0.2928], ["O", 0.8664, 0.052, 0.3461], ["O", 0.1194, 0.0863, 0.6259], ["La", 0.438, 0.4062, 0.9586], ["O", 0.3975, 0.7317, 0.8929], ["O", 0.3244, 0.8748, 0.6963], ["O", 0.705, 0.9088, 0.8087], ["La", 0.3012, 0.9599, 0.2924], ["O", 0.7676, 0.2779, 0.2217], ["O", 0.2215, 0.7908, 0.4272], ["Ba", 0.9999, 0.2057, 0.7483], ["O", 0.6188, 0.1749, 0.4786], ["O", 0.4199, 0.8995, 0.4387], ["O", 0.661, 0.0992, 0.0806], ["O", 0.0077, 0.8175, 0.3544], ["La", 0.1132, 0.4711, 0.4351], ["La", 0.7312, 0.6081, 0.0265], ["O", 0.6143, 0.7517, 0.091], ["O", 0.4663, 0.4995, 0.6173], ["O", 0.4449, 0.9761, 0.949], ["La", 0.5219, 0.5873, 0.7701], ["La", 0.292, 0.4261, 0.6465], ["O", 0.7206, 0.7497, 0.3914], ["O", 0.7758, 0.5619, 0.2003], ["La", 0.8649, 0.7121, 0.2925], ["Ba", 0.5536, 0.8184, 0.3022], ["La", 0.9677, 0.4827, 0.9258], ["O", 0.1464, 0.0499, 0.3415], ["O", 0.4667, 0.6639, 0.4051], ["La", 0.8068, 0.2105, 0.0447], ["Ba", 0.8119, 0.7513, 0.7404], ["La", 0.2347, 0.6669, 0.8122], ["O", 0.5318, 0.0478, 0.7126], ["Ba", 0.8278, 0.2325, 0.4534], ["Ba", 0.4561, 0.0694, 0.5294], ["Ba", 0.1832, 0.2065, 0.4803], ["O", 0.5655, 0.5521, 0.962], ["O", 0.1983, 0.0587, 0.8793], ["La", 0.4644, 0.1006, 0.0845], ["O", 0.951, 0.1085, 0.0819], ["Ba", 0.9271, 0.4159, 0.2099], ["La", 0.1569, 0.9454, 0.7378], ["La", 0.9874, 0.9858, 0.224], ["La", 0.3918, 0.5111, 0.3419], ["Ba", 0.152, 0.1774, 0.0429], ["Ba", 0.6317, 0.4206, 0.2111], ["Ba", 0.1961, 0.4999, 0.0973], ["O", 0.865, 0.1147, 0.6239], ["O", 0.7851, 0.194, 0.8523], ["O", 0.727, 0.3578, 0.6134], ["Ba", 0.9777, 0.9883, 0.5038], ["O", 0.3668, 0.2473, 0.0059], ["O", 0.1472, 0.8183, 0.8864], ["La", 0.2687, 0.9072, 0.0023], ["O", 0.9996, 0.3428, 0.3879], ["O", 0.0509, 0.3686, 0.0448], ["O", 0.8707, 0.6712, 0.9215], ["O", 0.2893, 0.4083, 0.455], ["Ba", 0.7231, 0.914, 0.0185], ["O", 0.0038, 0.8362, 0.6551], ["O", 0.876, 0.8373, 0.1377], ["O", 0.9209, 0.3932, 0.7819], ["O", 0.5617, 0.4332, 0.3953], ["La", 0.5501, 0.3337, 0.5533], ["O", 0.4146, 0.5049, 0.1419], ["O", 0.2104, 0.5559, 0.2952], ["La", 0.1624, 0.7366, 0.2586], ["O", 0.1091, 0.374, 0.6055], ["O", 0.2888, 0.044, 0.1238], ["O", 0.7074, 0.5674, 0.7457], ["O", 0.3353, 0.4984, 0.8325], ["O", 0.117, 0.5963, 0.9334]]}, "structure_after_r2scan": {"lattice_angstrom": [[12.363, -0.05, 0.203], [-0.05, 12.748, 0.158], [0.203, 0.158, 12.328]], "sites_fractional": [["O", 0.3769, 0.259, 0.6198], ["La", 0.7192, 0.3719, 0.8204], ["La", 0.0106, 0.7541, 0.0129], ["Ba", 0.8724, 0.4725, 0.6044], ["O", 0.4687, 0.0468, 0.2648], ["Ba", 0.3904, 0.1649, 0.8084], ["La", 0.451, 0.6798, 0.063], ["La", 0.0744, 0.7307, 0.5263], ["O", 0.5345, 0.3403, 0.8202], ["La", 0.4978, 0.8832, 0.7872], ["O", 0.0238, 0.6315, 0.1571], ["O", 0.1197, 0.8619, 0.1263], ["O", 0.9624, 0.6009, 0.4554], ["Ba", 0.6354, 0.6054, 0.4869], ["La", 0.7168, 0.0904, 0.724], ["O", 0.3372, 0.791, 0.1674], ["O", 0.7923, 0.421, 0.0024], ["O", 0.5316, 0.7409, 0.667], ["O", 0.2125, 0.6275, 0.6204], ["La", 0.3713, 0.7572, 0.5396], ["Ba", 0.6743, 0.0883, 0.301], ["O", 0.8691, 0.0474, 0.3463], ["O", 0.1269, 0.091, 0.623], ["La", 0.4346, 0.4111, 0.9603], ["O", 0.3923, 0.7425, 0.9005], ["O", 0.3195, 0.8684, 0.6968], ["O", 0.7036, 0.9149, 0.8047], ["La", 0.2964, 0.9576, 0.2987], ["O", 0.7769, 0.2739, 0.2309], ["O", 0.223, 0.7921, 0.4243], ["Ba", 0.0029, 0.219, 0.735], ["O", 0.6157, 0.1773, 0.4774], ["O", 0.4257, 0.8987, 0.4412], ["O", 0.6656, 0.1007, 0.09], ["O", 0.0076, 0.8157, 0.3541], ["La", 0.1077, 0.4697, 0.4476], ["La", 0.7308, 0.6073, 0.0389], ["O", 0.615, 0.7509, 0.0869], ["O", 0.4675, 0.5007, 0.6124], ["O", 0.456, 0.9777, 0.9525], ["La", 0.5316, 0.5848, 0.7595], ["La", 0.2935, 0.4276, 0.6506], ["O", 0.7173, 0.7604, 0.3862], ["O", 0.7652, 0.5553, 0.2181], ["La", 0.8649, 0.7107, 0.2939], ["Ba", 0.5531, 0.8226, 0.2943], ["La", 0.9664, 0.4835, 0.9254], ["O", 0.1468, 0.048, 0.3458], ["O", 0.4656, 0.6656, 0.3953], ["La", 0.817, 0.2079, 0.0521], ["Ba", 0.8087, 0.7581, 0.7346], ["La", 0.2386, 0.6756, 0.8095], ["O", 0.5299, 0.0503, 0.7068], ["Ba", 0.8335, 0.2286, 0.4491], ["Ba", 0.4483, 0.071, 0.5247], ["Ba", 0.1885, 0.2139, 0.4732], ["O", 0.5729, 0.5518, 0.9539], ["O", 0.2086, 0.0571, 0.8792], ["La", 0.4645, 0.1026, 0.0869], ["O", 0.955, 0.0982, 0.076], ["Ba", 0.9278, 0.4229, 0.217], ["La", 0.1569, 0.9506, 0.7395], ["La", 0.9852, 0.9756, 0.2197], ["La", 0.3906, 0.512, 0.3415], ["Ba", 0.1562, 0.1748, 0.0439], ["Ba", 0.6304, 0.4012, 0.2095], ["Ba", 0.1916, 0.5003, 0.0971], ["O", 0.8692, 0.1116, 0.6215], ["O", 0.7794, 0.1985, 0.8588], ["O", 0.7281, 0.3303, 0.6294], ["Ba", 0.9863, 0.9892, 0.5022], ["O", 0.3676, 0.2503, 0.0114], ["O", 0.1471, 0.8219, 0.8863], ["La", 0.2734, 0.9057, 0.0026], ["O", 0.0093, 0.3385, 0.3888], ["O", 0.0496, 0.3674, 0.0449], ["O", 0.8658, 0.6668, 0.9192], ["O", 0.2874, 0.4106, 0.4575], ["Ba", 0.7204, 0.919, 0.0158], ["O", 0.0037, 0.834, 0.6558], ["O", 0.8731, 0.8348, 0.1364], ["O", 0.9164, 0.4, 0.782], ["O", 0.5615, 0.4313, 0.3936], ["La", 0.553, 0.3308, 0.5589], ["O", 0.4116, 0.5032, 0.1398], ["O", 0.2053, 0.553, 0.2972], ["La", 0.163, 0.7309, 0.257], ["O", 0.1128, 0.3665, 0.6151], ["O", 0.288, 0.0397, 0.1237], ["O", 0.7155, 0.5642, 0.7087], ["O", 0.3377, 0.5073, 0.8342], ["O", 0.1153, 0.6012, 0.9322]]}, "notes_on_the_results": {"known_limit": "Against 12 measured cases on GaN and SiC, ten of this method's conduction edges were within about 0.8 eV, as often high as low. MgO's was about 3 eV too low, and that of an oxide of Al and Ti 1.5 eV too high. So a change in the barrier for electrons between insulators was no better than predicting none. "}, "run_times": ["r²SCAN and HSE06 on the channel's crystal in our DFT code (8 atoms): 8 s on 16 vCPUs (Intel Xeon).", "melt, quench and vibrations of the glass with PET-MAD, 6 runs (92 atoms): 1,150 to 1,596 s each on 4 vCPUs (AMD EPYC).", "r²SCAN relaxation of the glass in our DFT code, 6 runs (92 atoms): 134 to 683 s each on 16 vCPUs (AMD EPYC, Intel Xeon).", "levels of the glass in our DFT code, once with HSE06 and twice with dielectric-dependent PBE0, 6 runs (92 atoms): 277 to 799 s each on 16 vCPUs (AMD EPYC, Intel Xeon).", "melt and quench of the insulator on the channel with PET-MAD, 10 runs (265 atoms): 785 to 1,496 s each on 16 vCPUs (AMD EPYC, Intel Xeon).", "r²SCAN relaxation of the stack in our DFT code, 10 runs (361 atoms): 229 to 478 s each on 16 vCPUs (AMD EPYC, Intel Xeon)."]}